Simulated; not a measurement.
{"formula": "RbPdPaS3", "space_group": "Cmcm", "property": "spin–orbit splittings at the band edges", "method": {"name": "r²SCAN with spin–orbit coupling", "program": "dft", "known_error": "In our tests on 11 semiconductors with no atom heavier than tellurium, r²SCAN's split-off energies were typically 5% under the measured ones (in Carrier and Wei, arXiv:cond-mat/0403409), while its gaps are usually too narrow, and its spin splittings have had only one test against measurement (Sakano et al., arXiv:1205.3005)."}, "notes": ["The bands, and so the gap, were made self-consistent with spin–orbit coupling, with no atom moved.", "The crystal has an inversion, which with time reversal keeps every level twofold, so no band's spins are split.", "Coordinates of k are in the reciprocal axes of the conventional cell.", "The remaining notes are on the crystal's structure and ground state.", "Few compounds of Pa have been made, so a missing competing phase is likelier than usual.", "With spin–orbit coupling a gap in r²SCAN+rVV10 is usually too narrow, so it needn't be nearer the real one than the gap without."], "caution": "The crystal's structure or ground state is in some doubt; see the notes after the results.", "values": {"r²SCAN_gap_without_the_coupling_eV": 0.76, "r²SCAN_gap_with_the_coupling_eV": 0.56, "valence_top_at": "zone-boundary point k = (0, 1, 0)", "conduction_bottom_at": "zone-boundary point k = (0.5, 0.5, 0)", "valence_spin_splitting_meV": 0, "valence_spin_splitting_coefficient_α_eV_Å": 0, "conduction_spin_splitting_meV": 0, "conduction_spin_splitting_coefficient_α_eV_Å": 0}, "structure": {"cell": {"a": 4.003, "b": 14.313, "c": 10.155}, "sites": [["Rb", "4c", 0, 0.2563, 0.25], ["Pd", "4c", 0, 0.5375, 0.25], ["Pa", "4a", 0, 0, 0], ["S", "4c", 0, 0.9393, 0.25], ["S", "8f", 0, 0.377, 0.5446]], "relaxed_in": "r²SCAN+rVV10", "starting_structure": "a calculated one from the Alexandria database"}, "ground_state": {"method": "r²SCAN+rVV10", "program": "dft", "energy_above_hull_meV_per_atom": 0, "magnetic_order": "none"}, "notes_on_the_results": {"notes": ["Without the coupling, neither edge is a threefold level that lies clear of the other bands, so no split-off energy is given.", "The remaining notes are on the crystal's structure and ground state.", "At its size, the gap in r²SCAN+rVV10 is typically 20 to 40% too narrow, by our tests, and can be under half the real one."]}, "run_times": {"this_property": ["r²SCAN single point, 2 runs (12 atoms): 15 s (48 k-points) and 28 s (144 k-points) on 4 vCPUs (Intel Xeon).", "r²SCAN single point with band energies (12 atoms, 96 k-points, bands at 99 k-points): 15 s on 16 vCPUs (Intel Xeon).", "r²SCAN single point with band energies (12 atoms, 96 k-points, bands at 18 k-points): 29 s on 4 vCPUs (Intel Xeon).", "r²SCAN+SOC single point with band energies (12 atoms, 81 k-points, with a search for the band edges over many further k-points): 18 s on 16 vCPUs (Intel Xeon).", "Together these used 14 vCPU-minutes."]}}